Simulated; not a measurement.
{"formula": "CdSbS2Br", "space_group": "C2/m", "property": "orbital make-up of the electronic states", "method": {"name": "r²SCAN, with Löwdin's projections of the states", "program": "our DFT code", "known_error": "In our tests on 61 crystals, our DFT code and VASP agreed within 0.05 eV on a centre and 1 point on a share nine times in ten, but another choice of orbitals often changes a share by 10 to 60% of itself, and typically moves a centre by 0.1 eV, or by 0.3 for an early metal's d and 0.7 for a metal's p."}, "notes": ["Our DFT code projects the states on free atoms' orbitals, made orthogonal by Löwdin's method, and our own script averages over energy, so counts and shares are approximate.", "A shell's centre is the mean energy of the middle 80% of its filled states, over all its element's atoms, and its marks are the means around their 10% and 90% points. Its count includes its share of the bonds, so a formally empty shell has one too.", "In our tests against measurement (in arXiv:1505.05245 and arXiv:2007.11150), r²SCAN put the d states of Zn and Cd 1.6 to 3.2 eV too high.", "Energies are from the valence-band top, and states are counted down to −17 eV. A shell may have gaps between its marks, so its centre is a mean and needn't be a level. Weight in a distant band can pull a mark far out, and the centre too.", "The shares of the highest filled and the lowest empty state are means over any states that are degenerate with them. Those within 0.3 eV can differ, since a flatter band nearby can outweigh that state.", "The rest of the states lies in shells that aren't named, such as most elements' outer s, or in no orbital, as between the atoms. Most metals' empty p shells aren't projected on, so their neighbours' counts and shares take in part of that weight.", "These states are calculated without spin–orbit coupling, which would split Br 4p and Sb 5p.", "The remaining notes are on the crystal's structure and ground state.", "The gap in r²SCAN is typically 20 to 30% too narrow, by our tests."], "values": {"filled_shells": {"Cd 4d": {"electrons_per_atom": 10.0, "centre_eV": -7.75, "lower_mark_eV": -8.0, "upper_mark_eV": -7.4}, "Sb 5s": {"electrons_per_atom": 1.9, "centre_eV": -7.9, "lower_mark_eV": -13.1, "upper_mark_eV": -1.1}, "Sb 5p": {"electrons_per_atom": 2.3, "centre_eV": null, "lower_mark_eV": null, "upper_mark_eV": -1.3}, "S 3p": {"electrons_per_atom": 4.8, "centre_eV": -2.47, "lower_mark_eV": null, "upper_mark_eV": -0.5}, "Br 4p": {"electrons_per_atom": 5.6, "centre_eV": -1.83, "lower_mark_eV": -3.7, "upper_mark_eV": -0.8}}, "shares_within_0.3_eV_of_the_valence_band_top_percent": {"S 3p": 71, "Sb 5s": 11, "Sb 5p": 7, "Br 4p": 7, "Cd 4d": 2, "the rest": 2}, "shares_within_0.3_eV_of_the_conduction_band_bottom_percent": {"Sb 5p": 63, "S 3p": 15, "Br 4p": 2, "Sb 5s": 1, "the rest": 19}, "shares_of_the_highest_filled_state_percent": {"S 3p": 77, "Sb 5s": 9, "Sb 5p": 4, "Br 4p": 4, "Cd 4d": 3, "the rest": 2}, "shares_of_the_lowest_empty_state_percent": {"Sb 5p": 64, "S 3p": 10, "Sb 5s": 2, "Br 4p": 2, "the rest": 22}}, "structure": {"cell": {"a": 13.068, "b": 3.941, "c": 9.822, "beta": 91.62}, "sites": [["Cd", "2a", 0, 0, 0], ["Cd", "2c", 0, 0, 0.5], ["Sb", "4i", 0.2886, 0, 0.1847], ["S", "4i", 0.0839, 0, 0.7609], ["S", "4i", 0.3548, 0, 0.9505], ["Br", "4i", 0.3662, 0, 0.5741]], "relaxed_in": "r²SCAN", "starting_structure": "a measured one from the Crystallography Open Database"}, "ground_state": {"method": "r²SCAN", "program": "our DFT code", "energy_above_hull_meV_per_atom": 0, "magnetic_order": "none"}, "notes_on_the_results": {"notes": ["Part of Sb 5p lies far down, among the s bands, which pull its lower mark down to −12.1 eV, and can pull its centre too, which comes out at −4.09 eV, so neither is given as a value.", "Part of S 3p lies far down, among the s bands, which pull its lower mark down to −5.6 eV, so that isn't given as a value."]}, "run_times": {"this_property": ["Our DFT code, r²SCAN single point with density of states (10 atoms, 147 k-points, 1,350-point k-mesh for the density of states): 23 s on 16 vCPUs (AMD EPYC)."]}}